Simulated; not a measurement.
{"formula": "ThSe2", "space_group": "Pnma", "property": "Bader charges", "method": {"name": "r²SCAN+rVV10, with Bader's analysis of the density", "program": "our DFT code", "known_error": "In our tests on over 100 crystals, our DFT code's and VASP's mean charges of an element differed by 0.01 e in the median, and by about 0.3 e at most, in perchlorates, where our DFT code's match a calculation with all the electrons."}, "notes": ["Sites are numbered by element in the order of the structure's list, and are given only where an element's atoms differ by 0.05 e or more.", "A Bader charge is not an oxidation state: in a salt it's usually smaller, and in an alloy it also counts how the atoms share the space.", "Our own script averages the atoms' charges, and gives any maximum of the density on a bond between two like atoms of a non-metal or metalloid to those atoms.", "The values leave out spin–orbit coupling.", "The remaining notes are on the crystal's structure and ground state.", "With spin–orbit coupling a gap in r²SCAN+rVV10 is usually too narrow, so it needn't be nearer the real one than the gap without."], "caution": "The crystal's structure or ground state is in some doubt; see the notes after the results.", "structure": {"cell": {"a": 7.599, "b": 4.428, "c": 9.077}, "sites": [["Th", "4c", 0.2518, 0.25, 0.1213], ["Se", "4c", 0.0289, 0.25, 0.8357], ["Se", "4c", 0.1405, 0.25, 0.4298]], "relaxed_in": "r²SCAN+rVV10", "starting_structure": "a measured one from the Crystallography Open Database"}, "values": {"mean_charges_e": {"Th": 2.24, "Se": -1.12}, "charges_of_unlike_sites_e": {"Se1": -1.15, "Se2": -1.09}, "mean_basin_volumes_Å3": {"Th": 21.2, "Se": 27.6}}, "ground_state": {"method": "r²SCAN+rVV10", "program": "our DFT code", "energy_above_hull_meV_per_atom": 0, "magnetic_order": "none"}, "notes_on_the_results": {"notes": ["The remaining notes are on the crystal's structure and ground state.", "At its size, the gap in r²SCAN+rVV10 is typically 20 to 40% too narrow, by our tests, and can be under half the real one."]}, "run_times": {"this_property": ["Our DFT code, r²SCAN+rVV10 single point with Bader charges (12 atoms, 120 k-points): 39 s on 4 vCPUs (AMD EPYC)."]}}